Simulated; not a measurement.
{"formula": "NH4V(HPO3)2", "space_group": "Cmc2_1", "property": "refractive index and optical absorption", "method": {"name": "r²SCAN+U+rVV10 by independent particles, moved to HSE06's gap, without excitons, local fields, phonons or spin–orbit coupling", "program": "dft", "known_error": "We have no test on magnets, and in our tests on 54 other crystals with direct gaps over 1.2 eV, it missed the refractive index measured below the gap by 3% on average."}, "notes": ["The onsets share the error of HSE06's gap. In our tests on seven magnetic oxides of Ti or V, HSE06's gap was 0.9 to 2.2 eV wider than the measured one.", "The remaining notes are on the crystal's structure and ground state.", "In our tests on oxides, the gap in r²SCAN with a U missed measured ones by 0.5 eV on average, and was about as often too wide as too narrow.", "r²SCAN+U+rVV10 can choose the wrong magnetic order, or give one to a crystal that really has none.", "With a U, an order of the d orbitals can distort a crystal far more than it really does."], "caution": "Some of these results are doubtful; see the notes after them.", "structure": {"cell": {"a": 5.306, "b": 9.335, "c": 12.364}, "sites": [["N", "4a", 0, 0.1719, 0], ["H", "4a", 0, 0.0973, 0.0619], ["H", "4a", 0, 0.1712, 0.5501], ["H", "4a", 0, 0.2706, 0.0347], ["H", "4a", 0, 0.5, 0.2339], ["H", "8b", 0.1602, 0.1617, 0.9538], ["V", "4a", 0, 0.1702, 0.2916], ["P", "4a", 0, 0.1625, 0.663], ["P", "4a", 0, 0.4963, 0.8465], ["O", "4a", 0, 0.0024, 0.6875], ["O", "4a", 0, 0.3495, 0.3904], ["O", "8b", 0.2373, 0.4173, 0.8846], ["O", "8b", 0.2381, 0.2387, 0.7002]], "relaxed_in": "r²SCAN+U+rVV10 (U = 1 eV on V)", "starting_structure": "a calculated one from the Materials Cloud three-dimensional crystals database, as copied in the data set Massive Atomic Diversity"}, "values": {"refractive_index_at_long_wavelengths": 1.66, "electronic_permittivity": 2.76, "refractive_index_at_589_nm": 1.68, "refractive_index_at_589_nm_by_polarisation": {"along a": 1.73, "along b": 1.68, "along c": 1.64}, "birefringence_at_long_wavelengths": 0.076, "birefringence_at_589_nm": 0.085, "abbe_number": 43, "onset_of_direct_absorption_at_1_per_μm_eV": 3.37, "onset_above_band_gap_eV": 0.07, "onset_of_direct_absorption_at_10_per_μm_eV": 5.28, "direct_absorption_at_589_nm_per_μm": 0, "efficiency_of_an_ideal_solar_cell_0.5_μm_thick_by_direct_absorption_percent": 1.1}, "ground_state": {"method": "r²SCAN+U+rVV10", "program": "dft", "energy_above_hull_meV_per_atom": 0, "magnetic_order": "antiferromagnetic"}, "notes_on_the_results": {"notes": ["Every transition is moved up by 1.68 eV, which makes the least direct gap 3.30 eV, as in HSE06. That is also its band gap, to within 0.02 eV.", "The transition across r²SCAN+U+rVV10's least direct gap is forbidden or nearly so: its Kane energy 2|p|²/m is under 0.01 eV. No transition at that point up to 3.0 eV higher has a mean Kane energy of 1 eV.", "Some polarisation reaches 1 per μm at 3.34 eV, but from 3.71 to 4.60 eV none does, and only at 5.02 eV do they all. By axis, it is first reached at 3.37 eV along a, 3.35 eV along b and 5.02 eV along c. In between, the strongest absorption falls back to 0.00 per μm, at 3.90 eV.", "Up to 10 eV, the mean ε₂, smoothed by 0.1 eV, has peaks of 1.1 at 5.5 eV, 0.81 at 6.7 eV and 2.2 at 9.1 eV.", "The shift exceeds the gap that it corrects, so the strength of the absorption near the edge is uncertain. Where that absorption is strong, the index is uncertain too, even at long wavelengths. In a magnet one shift for all transitions is crude, and those within an ion's own shell, which colour many such crystals, are missing. Local fields would lower the index and the absorption most for light polarised perpendicular to its layers. In our tests on four layered semiconductors, that index less the one within the layers was 0.2 to 0.6 too high, so a large birefringence may be half the real one, and a small one many times too small or of the wrong sign.", "The order of its spins splits polarisations that the given structure makes alike, so the spread of the onsets is unsure, and the birefringence may owe something to that order.", "A weaker band lies below the main absorption, and the onset at 1 per μm may be either's.", "The remaining notes are on the crystal's structure and ground state.", "The crystal's relaxation began in space group P6_3mc with 32 atoms in the primitive cell, and didn't keep that symmetry."]}, "run_times": {"this_property": ["HSE06 single point with band energies (64 atoms, 12 k-points, bands at 4 k-points, spin-polarised): 78 s on 32 vCPUs (AMD EPYC).", "r²SCAN+U+rVV10 single point with independent-particle optics (64 atoms, 72 k-points, 311 bands, k·p interpolation between the k-points, spin-polarised): 5.1 min on 16 vCPUs (AMD EPYC).", "r²SCAN+U+rVV10 single point with independent-particle optics (64 atoms, 72 k-points, 1 k-point for the optics, 102 empty bands, spin-polarised): 4.7 min on 16 vCPUs (AMD EPYC).", "Together these used 3.3 vCPU-hours."]}}